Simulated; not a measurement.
{"formula": "Fe5SiB2", "space_group": "I4/mcm", "property": "magnetocrystalline anisotropy and orbital moments", "method": {"name": "r²SCAN with spin–orbit coupling, in the projected form, by second variation, summed by tetrahedra, without the spins' canting", "program": "dft", "known_error": "On 20 ferromagnetic metals in our tests, given their measured structures and orders, it had the measured easy direction for 16 and the anisotropy constant within a factor of two for 10, but another order can reverse its sign. r²SCAN has no unique form for spins that can tilt. On 60 random magnets with small cells, in the DFT code but with smearing, older PAW data and coarser k-meshes, the spin–orbit part in its multicollinear form, which we trust less, differed from the projected form's by a median of 21%, and had the other sign for 6."}, "notes": ["These values belong to the calculated collinear order, which may well not be the real one, and another order would have others.", "The anisotropy is for 0 K, and includes the dipolar energy. We haven't tested the orbital moments against measurements.", "An element's sites are numbered as they come in the structure.", "The remaining notes are on the crystal's structure and ground state.", "r²SCAN can give a metal moments that are too large, or that the real one lacks, and can choose the wrong order."], "values": {"anisotropy_constant_MJ_per_m3": -0.73, "anisotropy_energy_meV_per_magnetic_atom": -0.072, "easy_plane_at_right_angles_to": "c", "direction_is_clear_of_the_k_point_error": true, "field_that_turns_it_out_of_the_plane_T": 1.1, "spin_magnetisation_T": 1.67, "orbital_moments_μB": {"spins along c": {"Fe1": 0.044, "Fe2": 0.047, "B": -0.002}, "spins along a": {"Fe1": 0.045, "Fe2": 0.046, "B": -0.002}}}, "measured": ["The measured direction of the moments is in the basal plane, below 140 K, by Mössbauer spectroscopy (quoted by Werwiński et al., arXiv:1603.00253, 2016).", "The measured magnetocrystalline anisotropy constant is about 0.3 MJ/m³, at 300 K, from magnetisation measurements (Cedervall et al., Journal of Solid State Chemistry, 2016).", "A measured direction is that of the real order, which may not be the calculated one, and can change with temperature.", "Measured: saturation moment per atom 1.133 μB (tetragonal Cr5B3 type, ceramic, 5 K, SQUID magnetometry).", "Measured: saturation moment per atom 1.169 μB (tetragonal Cr5B3-type, powder, 10 K, M(H) magnetisation)."], "structure": {"cell": {"a": 5.549, "c": 10.262}, "sites": [["Fe", "4c", 0, 0, 0], ["Fe", "16l", 0.1683, 0.6683, 0.1381], ["Si", "4a", 0, 0, 0.25], ["B", "8h", 0.3825, 0.8825, 0]], "relaxed_in": "r²SCAN", "starting_structure": "a calculated one from the Materials Project"}, "ground_state": {"method": "r²SCAN", "program": "dft", "energy_above_hull_meV_per_atom": 0, "magnetic_order": "ferromagnetic"}, "notes_on_the_results": {"notes": ["Spin–orbit coupling is added to the collinear state by second variation. In r²SCAN the spin moments within atomic spheres are Fe1 2.59, Fe2 2.30, Si −0.11, B −0.10 μB.", "The spins lie in the plane at right angles to c. Along c they cost 0.072 meV per magnetic atom more, so K = −0.73 MJ/m³, to within about 0.05 from the k-points and how they are summed.", "In meV per magnetic atom, the energy along a less that along c is made of −0.062 from spin–orbit coupling in second variation with smearing, −0.009 from removing the smearing and +0.000 from the dipolar fields between the atoms (without a sample's shape). Half the change in each element's spin–orbit energy is Fe −0.060, Si −0.001, B +0.000. That splits what two elements cause together equally between them, and would add up to the first part if second order were exact.", "Orbital moments are means over a site's atoms, projected on orthogonalised (Löwdin) atomic orbitals, in second variation, and positive where parallel to the atom's spin.", "As a magnet it has no easy axis, and so no magnetic hardness.", "The dipolar part is summed over the spin density of the run without spin–orbit coupling. It leaves out each atom's field on itself, taking an atom to be all the points that lie nearest to it.", "In its projected form, r²SCAN sees the spin density only along the direction that is being tested, so a tilt of the spins away from that direction has no exchange field. Symmetry lets the spins cant when they lie along some of these directions. The projected form leaves out the energy of that canting, which can exceed the whole anisotropy, and reverse its sign.", "The finest k-mesh has 1,960 points. The directions' energies are summed on it by tetrahedra, which have no smearing but converge more slowly with the k-mesh. The density, the spin and orbital moments and the elements' shares have a Gaussian smearing of 0.1 eV. The PAW data and the cutoff, of 561 eV, are the defaults of the DFT code."]}, "run_times": {"this_property": ["r²SCAN single point (16 atoms, 245 k-points, spin-polarised): 36 s on 4 vCPUs (Intel Xeon).", "NumPy and SciPy, dipolar sum over the spin density: 13 s on 4 vCPUs (Intel Xeon).", "r²SCAN single point with force-theorem magnetic anisotropy, continued from the converged state (16 atoms, 245 k-points, 1,960-point k-mesh for the non-self-consistent bands, spin-polarised): 8.0 min on 4 vCPUs (Intel Xeon).", "Together these used 35 vCPU-minutes."]}}